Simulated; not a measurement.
{"formula": "TlSb4F13", "space_group": "I-4", "property": "refractive index and optical absorption", "method": {"name": "r²SCAN by independent particles, moved to HSE06's gap, without excitons, local fields, phonons or spin–orbit coupling", "program": "dft", "known_error": "In our tests on 54 crystals with direct gaps over 1.2 eV, it missed the refractive index measured below the gap by 3% on average, while Abbe numbers were about a quarter too high, and absorption near the edge was often only half the measured."}, "notes": ["If p, d or f levels of Tl and Sb form a band edge, spin–orbit coupling mixes them, which can brighten a weak or forbidden transition, though not one that parity forbids.", "The onsets rest on HSE06's gap, which is too narrow in such halides, and leave out excitons, which lower a real edge and so take back part of that error. In our tests on five, that gap lay from 1.5 eV under the measured edge of absorption to 0.3 above it.", "In our tests on five halides of Tl or Pb, HSE06's gap with the coupling was 0.4 to 1.0 eV narrower than the measured one.", "Coordinates of k are in the reciprocal axes of the conventional cell.", "The remaining notes are on the crystal's structure and ground state.", "Without spin–orbit coupling, the gap in r²SCAN of a halide of Tl or Pb is typically about 10% too narrow."], "caution": "Some of these results are doubtful; see the notes after them.", "structure": {"cell": {"a": 9.559, "c": 6.564}, "sites": [["Tl", "2a", 0, 0, 0], ["Sb", "8g", 0.0218, 0.3003, 0.4958], ["F", "2c", 0, 0.5, 0.25], ["F", "8g", 0.0736, 0.8489, 0.6542], ["F", "8g", 0.0813, 0.3676, 0.904], ["F", "8g", 0.0993, 0.7653, 0.2774]], "relaxed_in": "r²SCAN", "starting_structure": "a measured one from the Crystallography Open Database"}, "values": {"refractive_index_at_long_wavelengths": 1.69, "electronic_permittivity": 2.87, "refractive_index_at_589_nm": 1.72, "refractive_index_at_589_nm_by_polarisation": {"across c": 1.71, "along c": 1.74}, "birefringence_at_long_wavelengths": 0.029, "birefringence_at_589_nm": 0.032, "abbe_number": 37, "onset_of_direct_absorption_at_1_per_μm_eV": 6.3, "onset_above_band_gap_eV": 0.27, "onset_of_direct_absorption_at_10_per_μm_eV": 6.34, "direct_absorption_at_589_nm_per_μm": 0, "efficiency_of_an_ideal_solar_cell_0.5_μm_thick_by_direct_absorption_percent": 0.0}, "ground_state": {"method": "r²SCAN", "program": "dft", "energy_above_hull_meV_per_atom": 0, "magnetic_order": "none"}, "notes_on_the_results": {"notes": ["Every transition is moved up by 0.79 eV, which makes the least direct gap 6.30 eV, as in HSE06. The band gap in HSE06 is 6.03 eV, and without phonons nothing is absorbed between the two.", "The transition across r²SCAN's least direct gap, at the zone-boundary point k = (0.5, 0.5, 0.5), is weak: its Kane energy 2|p|²/m is 0.45 eV, as a mean over polarisations (0.67 across c and 0.00 along c). The first transition at that point whose mean Kane energy is 1 eV or more lies 0.33 eV higher. But absorption is strong just above that gap, so the transition across the least direct gap doesn't describe the edge.", "Up to 13 eV, the mean ε₂, smoothed, has peaks of 4.8 at 7.0 eV and 3.7 at 9.1 eV.", "Spin–orbit coupling, which is left out, narrows the least direct gap by 0.08 eV, and may move the onsets by as much."]}, "run_times": {"this_property": ["HSE06 single point with band energies (18 atoms, 3×3×3 k-mesh, bands at 6 k-points): 40 s on 16 vCPUs (AMD EPYC).", "r²SCAN single point with independent-particle optics, 2 runs (18 atoms, 48 k-points): 31 s (1 k-point for the optics, 41 empty bands) and 7.8 min (66 empty bands) on 4 vCPUs (AMD EPYC).", "Together these used 44 vCPU-minutes."]}}